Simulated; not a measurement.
{"title": "First ligand exchange, on β-Si₃N₄(0001) with 6.0 NH₂ and 6.0 NH per nm²: Y(MeCp)₃ binds at N–H and loses MeCp as MeCpH", "sort": "first ligand exchange", "process": "Steps of this sort occur in a precursor's half-cycle of atomic layer deposition. These molecules and this surface are one of many combinations that were calculated for comparison, and need not be a working process.", "equation": "N–H* + Y(MeCp)₃ → N–Y(MeCp)₂* + MeCpH", "notation": "A star marks what is bound to the surface. MeCp is methylcyclopentadienyl.", "surface": "β-Si₃N₄(0001) with 6.0 NH₂ and 6.0 NH per nm²", "molecules": ["Y(MeCp)₃, tris(methylcyclopentadienyl)yttrium", "MeCpH, 1-methylcyclopentadiene"], "series": [{"series": "on several surfaces: Y(MeCp)₃ binds at X–H and loses MeCp as MeCpH", "what_changes": "the surface", "here": "β-Si₃N₄(0001) with 6.0 NH₂ and 6.0 NH per nm²"}, {"series": "on β-Si₃N₄(0001) with 6.0 NH₂ and 6.0 NH per nm²: YL₃ binds at N–H and loses L as HL", "what_changes": "the ligand L", "here": "MeCp"}], "method": {"slab": "The slab was cut from the bulk crystal, with five atomic planes. Its lowest layers are held at the bulk's places, and their cut bonds are capped with H. Its top was annealed with the learned potential PET-MAD-S 1.6, and r²SCAN+rVV10 then chose among several forms. The cell has r²SCAN+rVV10's own lattice constants. The crystal's own narrow channels run straight through the slab, to its held back. For this record DFT relaxed all but the 60 held atoms of the slab's 159 (Si₄₅N₆₉H₄₅), in a periodic cell of 13.16 by 13.16 Å at 120° (1.50 nm²) that is 27.5 Å high. Any DFT that went into making the slab beforehand, as for its lattice constants, was done in our DFT code, another plane-wave PAW code.", "dft": "Plane-wave PAW DFT in VASP 6.6.1, with a cutoff of 500 eV, the Γ point alone, Gaussian smearing of 0.01 eV and a dipole correction. Each gas is one molecule in a box, at the same cutoff. The PAW datasets are VASP's C_GW_new, H_GW, N_GW_new, Si and Y_sv, whose projectors are applied in real space on slabs. Structures were converged on r²SCAN+rVV10's own forces, to 0.03 eV/Å unless a doubt says otherwise, by our optimiser, in which a learned potential only chooses the next point. Each energy is then a single point from a fresh start, with its total moment held at a whole number. Where a closed shell on a slab had orbitals that polarise easily, or a narrow gap, a start with opposed moments was tried too, and a triplet if that won, if the gap was narrow or, in r²SCAN+rVV10, if one atom had filled and empty levels close together. A molecule with a small gap was tried at other total moments. Other methods began from r²SCAN+rVV10's moments, and on a slab kept an open shell's total. The lowest state is given, and that search can miss a lower one. The values in HSE06-D3(BJ), rev-vdW-DF2 and RPBE are such single points on r²SCAN+rVV10's structures, and not those methods' own minima or saddles. RPBE has no dispersion term, so can put a state that dispersion binds, as it does a large adsorbed molecule, far too high. Short launches in RPBE start each run, seed its spins, and print the charges of r²SCAN+rVV10's orbitals, which they then hold still. Their energies and forces, of which VASP can warn, aren't used.", "search": "Paths were searched with the potential PET-MAD (PET-MAD-S 1.6, learned from r²SCAN without spin), with D3(BJ) added. From 18 choices of reacting atoms it relaxed 211 poses with the bonds half made, tried to climb from 32 of them to saddles, and drove the bonds from 20 other starts, and found 41 paths, repeats included. The choices were of these sorts: at an NH₂ bonded to one Si, with that group's own hydrogen; at an NH bonded to two Si, with that group's own hydrogen; at an NH₂ bonded to one Si, with the proton of a neighbour, an NH bonded to two Si; at an NH bonded to two Si, with the proton of a neighbour, an NH₂ bonded to one Si; at an NH bonded to two Si, with that group's own hydrogen, from a start that also touches an NH₂ bonded to one Si; at an NH₂ bonded to one Si, with that group's own hydrogen, from a start that also touches an NH bonded to two Si; at an NH₂ bonded to one Si, with that group's own hydrogen, from a start that also touches an NH₂ bonded to one Si. A second learned potential made 170 further searches for saddles and relaxed 200 poses of the adsorbed gas. The path that is given began as the second potential's proposal. 9 of the lowest paths were then tried in DFT. The record gives one that runs downhill from the gas if there is one, and otherwise the lowest, preferring those without side reactions. Each saddle has a negative curvature in DFT, and was followed down on both sides. A lower path, or another reaction altogether, may exist. Any barrier between the gas and the path's start wasn't searched for in DFT.", "clusters": "A value “on a cluster” is the slab's in HSE06-D3(BJ), plus the named method's less HSE06-D3(BJ)'s on C18H26NSiY, which is cut from each structure around the reacting atoms, with H on its 3 cut bonds. A gas is its own cluster. Those runs are PySCF's, all-electron and scalar-relativistic (X2C), with density fitting and no counterpoise correction. The functionals are in x2c-TZVPPall with added diffuse functions, and the VV10 and rVV10 terms are evaluated on densities that were converged without them. Whatever the cluster leaves out, such as most of a molecule's binding by dispersion, stays the hybrid's. As a test of the cut, the change from r²SCAN+rVV10 to HSE06-D3(BJ) in the barrier differs by 0.01 eV between cluster and slab, or 1% of that value. In six other cases, ωB97M-V's values on a cluster lay a mean 0.07 eV (6%) from its values on the whole slab in our DFT code, mostly binding more, and 0.19 eV (25%) for one adsorption.", "zero_point_terms": "They are harmonic, from the vibrations of 18 atoms at and around the reacting bonds, with all the others held. Each is for r²SCAN+rVV10's own states, and needn't suit a method whose value is between others. None is given for a value whose free molecule isn't wholly among those atoms. DFT's are from central differences of 0.03 Å, which soften the turning of an X–H, so that a free H₂'s or HF's reads up to about 200i cm⁻¹. "}, "known_errors": ["This sort of step missed our check against measurements. Against 4 measured apparent activation energies, of silanes with silica's OH and of water with Al–CH₃, with zero-point terms added, r²SCAN+rVV10 was off by 0.27 eV on average (31% of their mean size), and too low in 2. On the same structures the error was 0.26 eV (30%) in HSE06-D3(BJ), 0.28 eV (33%) in rev-vdW-DF2, 0.48 eV (56%) in RPBE. Of 5 differences over 0.3 eV between those cases, r²SCAN+rVV10 had the right sign in 3, and was off by 0.45 eV (55%) on average. One reference was measured in supercritical CO₂, and one is our slope through two measured rates. No barrier of a metal precursor, or on a nitride, was checked. As a rough test of energies, one molecule's ligand exchanges in r²SCAN+rVV10 released this share of a whole cycle's measured heat, which includes the film's condensation: 72% for Al₂O₃. These checks, and any counts of repeated searches, are from calculations in our DFT code, another code. On our DFT code's structures for 81 cases, VASP's barriers and energies differed from that code's by a mean 0.016 eV in r²SCAN+rVV10 (1.4% of their mean size), by 0.009 eV or less in HSE06-D3(BJ) and RPBE (under 1%), and by 0.031 eV in rev-vdW-DF2 (3%). In the 38 quickest of 64 cases that were repeated whole, r²SCAN+rVV10's values differed by a median 0.013 eV (1%). But three of those searches ended with another path or site, and had values up to fourfold, or 1.5 eV, apart.", "In 97 random steps of this kind, searched with one potential, a second search with twice the tries found a path more than 0.1 eV lower, or one with no barrier, in 16, where barriers averaged 0.9 eV. Three slower ones hadn't ended, and neither search can find a mechanism that wasn't among its routes.", "In our DFT code, a finer k-mesh moved barriers and reaction energies by under 0.01 eV on average (under 1%), and by 0.17 eV at most.", "Energies are electronic ones, extrapolated to no smearing, with no zero-point, thermal or entropy terms and no spin–orbit coupling. They hold for this slab and coverage, and the slab's size wasn't varied for this case."], "reacting_bonds": {"site_and_mechanism": "at an NH₂ bonded to one Si, with that group's own hydrogen", "bonds_to_form": ["H137–C161", "Y160–N134"], "bonds_to_break": ["N134–H137"], "bonds_free_to_break_or_stay": ["Y160–C161", "Y160–C162", "Y160–C164", "Y160–C165", "Y160–C166"]}, "outcome": "One saddle was found on the path.", "values": [{"quantity": "barrier", "definition": "The energy of the saddle less that of the adsorbed complex. The path itself starts 0.07 eV above the latter, and no barrier between those two was calculated.", "eV": {"r²SCAN+rVV10": 1.73, "HSE06-D3(BJ)": 1.86, "rev-vdW-DF2": 1.67, "RPBE": 1.89, "ωB97M-V on a cluster": 2.0}, "agreement": "The slab's 3 methods with dispersion span 0.19 eV, or 11% of r²SCAN+rVV10's value.", "zero_point_term_to_add_eV": {"r²SCAN+rVV10": -0.14}}, {"quantity": "saddle's energy from the gas", "definition": "The energy of the saddle less that of the reactants apart. It's negative where the saddle lies below the gas's level.", "eV": {"r²SCAN+rVV10": 0.62, "HSE06-D3(BJ)": 0.71, "rev-vdW-DF2": 0.74, "RPBE": 2.77, "ωB97M-V on a cluster": 0.8}, "agreement": "The slab's 3 methods with dispersion agree on the sign, and span 0.12 eV, or 19% of r²SCAN+rVV10's value. RPBE, without dispersion, has the same sign as r²SCAN+rVV10."}, {"quantity": "reverse barrier", "definition": "The energy of the saddle less that of the path's end.", "eV": {"r²SCAN+rVV10": 0.69, "HSE06-D3(BJ)": 0.86, "rev-vdW-DF2": 0.7, "RPBE": 1.06, "ωB97M-V on a cluster": 0.96}, "agreement": "The slab's 3 methods with dispersion span 0.17 eV, or 25% of r²SCAN+rVV10's value.", "zero_point_term_to_add_eV": {"r²SCAN+rVV10": -0.1}}, {"quantity": "largest rise", "definition": "Each method's own largest rise from one state to a later one, between the reactants and the products, among the states that it calculated. In r²SCAN+rVV10 it's from the adsorbed complex to the saddle.", "eV": {"r²SCAN+rVV10": 1.73, "HSE06-D3(BJ)": 1.86, "rev-vdW-DF2": 1.67, "RPBE": 2.77, "ωB97M-V on a cluster": 2.0}, "agreement": "The slab's 3 methods with dispersion span 0.19 eV, or 11% of r²SCAN+rVV10's value.", "zero_point_term_to_add_eV": {"r²SCAN+rVV10": -0.14}}, {"quantity": "adsorption energy", "definition": "The energy of the adsorbed complex less that of the reactants apart. It's negative where the gas binds, before it reacts. Only places near the reacting sites were searched.", "eV": {"r²SCAN+rVV10": -1.11, "HSE06-D3(BJ)": -1.16, "rev-vdW-DF2": -0.92, "RPBE": 0.89, "ωB97M-V on a cluster": -1.2}, "agreement": "The slab's 3 methods with dispersion agree on the sign, and span 0.24 eV, or 22% of r²SCAN+rVV10's value. RPBE, without dispersion, has the opposite sign to r²SCAN+rVV10."}, {"quantity": "reaction energy", "definition": "The energy of the products apart less that of the reactants apart. It's negative where the step releases energy. The surface after was relaxed from this path's end, and may not be in its lowest form.", "eV": {"r²SCAN+rVV10": 0.55, "HSE06-D3(BJ)": 0.39, "rev-vdW-DF2": 0.58, "RPBE": 1.18, "ωB97M-V on a cluster": 0.44}, "agreement": "The slab's 3 methods with dispersion agree on the sign, and span 0.19 eV, or 35% of r²SCAN+rVV10's value. RPBE, without dispersion, has the same sign as r²SCAN+rVV10."}, {"quantity": "reaction energy to the lowest product found", "definition": "The same equation's energy, to the lowest product of a separate search over sites and conformers, which a learned potential proposed and DFT relaxed. No path to that product was calculated. This case's series take this value. Its route or site, before it relaxed: at an NH₂ bonded to one Si, with that group's own hydrogen, from a start that also touches an NH bonded to two Si. In it N99 is bonded to H132, Si85 and Si72; N151 is bonded to H157, Si91 and Y160.", "eV": {"r²SCAN+rVV10": 0.23, "HSE06-D3(BJ)": 0.15, "rev-vdW-DF2": 0.32, "RPBE": 1.13}, "agreement": "The slab's 3 methods with dispersion agree on the sign, and span 0.17 eV, or 74% of r²SCAN+rVV10's value. RPBE, without dispersion, has the same sign as r²SCAN+rVV10."}, {"quantity": "reaction energy before anything leaves", "definition": "The energy of the path's end less that of the reactants apart.", "eV": {"r²SCAN+rVV10": -0.07, "HSE06-D3(BJ)": -0.15, "rev-vdW-DF2": 0.05, "RPBE": 1.72, "ωB97M-V on a cluster": -0.15}, "agreement": "The slab's 3 methods with dispersion disagree on the sign, and span 0.20 eV. RPBE, without dispersion, has the opposite sign to r²SCAN+rVV10."}, {"quantity": "desorption energy of what leaves", "definition": "The energy of the products apart less that of the path's end. It includes the surface's relaxation afterwards, and no barrier to it was searched for.", "eV": {"r²SCAN+rVV10": 0.62, "HSE06-D3(BJ)": 0.54, "rev-vdW-DF2": 0.53, "RPBE": -0.53, "ωB97M-V on a cluster": 0.6}, "agreement": "The slab's 3 methods with dispersion agree on the sign, and span 0.09 eV, or 15% of r²SCAN+rVV10's value. RPBE, without dispersion, has the opposite sign to r²SCAN+rVV10.", "zero_point_term_to_add_eV": {"r²SCAN+rVV10": -0.04}}], "rate_constants": {"about": "log₁₀ of rates in s⁻¹ over one saddle at one site, by harmonic transition-state theory. Each takes its method's energies, and r²SCAN+rVV10's quantum vibrations of the atoms that the zero-point terms cover, with those under 50 cm⁻¹ raised to that. The spread is that of the methods with dispersion. It isn't the whole error, since tunnelling, other paths, anharmonic motion and the other atoms' entropy are left out. None is given where a barrier is too low for the theory, or from a molecule that the method binds by under 3kT. They haven't been checked against measurements, and aren't rates of growth or etching.", "tables": [{"of": "From the adsorbed complex over the saddle. The molecule can desorb instead, so this doesn't rank gases by how readily they react.", "rates": [{"celsius": 100, "log10_per_second": {"r²SCAN+rVV10": -9.2, "HSE06-D3(BJ)": -11.0, "rev-vdW-DF2": -8.4, "RPBE": null, "ωB97M-V on a cluster": -12.9}, "spread_in_decades": 4.5}, {"celsius": 200, "log10_per_second": {"r²SCAN+rVV10": -4.7, "HSE06-D3(BJ)": -6.1, "rev-vdW-DF2": -4.0, "RPBE": null, "ωB97M-V on a cluster": -7.6}, "spread_in_decades": 3.6}, {"celsius": 300, "log10_per_second": {"r²SCAN+rVV10": -1.7, "HSE06-D3(BJ)": -2.9, "rev-vdW-DF2": -1.1, "RPBE": null, "ωB97M-V on a cluster": -4.1}, "spread_in_decades": 3.0}, {"celsius": 400, "log10_per_second": {"r²SCAN+rVV10": 0.4, "HSE06-D3(BJ)": -0.6, "rev-vdW-DF2": 0.9, "RPBE": null, "ωB97M-V on a cluster": -1.7}, "spread_in_decades": 2.6}]}, {"of": "Backwards from the path's end over the saddle. The molecule can desorb instead, so this doesn't rank gases by how readily they react.", "rates": [{"celsius": 100, "log10_per_second": {"r²SCAN+rVV10": 3.8, "HSE06-D3(BJ)": 1.6, "rev-vdW-DF2": 3.7, "RPBE": null, "ωB97M-V on a cluster": 0.2}, "spread_in_decades": 3.6}, {"celsius": 200, "log10_per_second": {"r²SCAN+rVV10": 5.5, "HSE06-D3(BJ)": 3.7, "rev-vdW-DF2": 5.5, "RPBE": null, "ωB97M-V on a cluster": 2.7}, "spread_in_decades": 2.8}, {"celsius": 300, "log10_per_second": {"r²SCAN+rVV10": 6.6, "HSE06-D3(BJ)": 5.2, "rev-vdW-DF2": 6.6, "RPBE": null, "ωB97M-V on a cluster": 4.3}, "spread_in_decades": 2.3}, {"celsius": 400, "log10_per_second": {"r²SCAN+rVV10": 7.4, "HSE06-D3(BJ)": 6.2, "rev-vdW-DF2": 7.4, "RPBE": null, "ωB97M-V on a cluster": 5.4}, "spread_in_decades": 2.0}]}]}, "notes": ["HSE06-D3(BJ)'s exact exchange is on VASP's coarser grid (PRECFOCK = Fast). "], "states": {"about": "All of these are r²SCAN+rVV10's, unless a key names another method. An atom's number is its place in the cell, and a bonded neighbour is any atom within about 1.3 times the sum of the covalent radii, which at a saddle can be a mere contact. Energies count from the surface before the step, with any arriving gas far away. An imaginary wavenumber is from DFT's curvature along a direction that the optimiser's model gave, so its size is roughly a lower limit. Stiff vibrations are the harmonic ones above 1300 cm⁻¹, of the atoms around the reacting bonds alone. A slab's gap and edges are those of the whole thin slab at its k-points, surface states and underside included, so they aren't the material's own. Where a molecule has no bound empty level, its LUMO is a state of its box. The dipole is the whole cell's, and is positive where its positive end is on top. Bader's charges are from VASP's smooth valence density, in basins that critic2 found, and in tests lay up to 0.23 e from those of our DFT code (about 6% of Si's, and 10% of H's). Bader's charges are left out where their basins were doubtful, and on a slab with covalent bonds between like atoms, where their signs can mislead. Hirshfeld's are on another scale, and are usually several times smaller. ", "in_order": [{"state": "the surface before the step", "is": "a minimum", "lengths_Å": {"N134–H137": 1.01}, "stiff_vibrations_per_cm": [1526, 3502, 3602], "bonded_neighbours_Å": {"N134": "H140 1.01, H137 1.01, Si86 1.73", "H137": "N134 1.01"}, "bader_charges_e": {"N134": -1.65, "H137": 0.41}, "hirshfeld_charges_e": {"N134": -0.29, "H137": 0.1}, "gap_eV": {"r²SCAN+rVV10": 3.7, "HSE06-D3(BJ)": 4.14}, "band_edges_from_the_vacuum_eV": {"r²SCAN+rVV10": {"highest_filled": -4.24, "lowest_empty": -0.54}, "HSE06-D3(BJ)": {"highest_filled": -4.87, "lowest_empty": -0.73}}, "dipole_e_Å": 0.75}, {"state": "the arriving gas", "is": "a molecule of YC₁₈H₂₁", "lengths_Å": {"Y160–C161": 2.66, "Y160–C162": 2.7, "Y160–C164": 2.72, "Y160–C165": 2.67, "Y160–C166": 2.65}, "bonded_neighbours_Å": {"Y160": "15 C at 2.65 to 2.72", "C161": "H167 1.08, C166 1.41, C162 1.42, Y160 2.66", "C162": "C164 1.41, C161 1.42, C163 1.50, Y160 2.70", "C164": "H171 1.08, C162 1.41, C165 1.41, Y160 2.72", "C165": "H172 1.08, C164 1.41, C166 1.42, Y160 2.67", "C166": "H173 1.08, C161 1.41, C165 1.42, Y160 2.65"}, "hirshfeld_charges_e": {"C161": -0.11, "C162": -0.04, "C164": -0.1, "C165": -0.1, "C166": -0.1}, "homo_lumo_gap_eV": {"r²SCAN+rVV10": 2.81, "HSE06-D3(BJ)": 3.52}}, {"state": "the adsorbed complex", "is": "a minimum off the path, the lowest that was found with the gas whole, which may lie at another site", "energy_eV": -1.11, "lengths_Å": {"Y160–C161": 2.7, "Y160–C162": 2.79, "Y160–C164": 2.81, "Y160–C165": 2.72, "Y160–C166": 2.65, "Y160–N134": 2.75, "Y160–H137": 2.92}, "bonded_neighbours_Å": {"N134": "H137 1.02, H140 1.02, Si86 1.78, Y160 2.75", "H137": "N134 1.02", "Y160": "15 C at 2.62 to 2.81, N134 2.75", "C161": "H167 1.08, C166 1.41, C162 1.42, Y160 2.70", "C162": "C164 1.41, C161 1.42, C163 1.50, Y160 2.79", "C164": "H171 1.08, C165 1.41, C162 1.41, Y160 2.81", "C165": "H172 1.08, C164 1.41, C166 1.42, Y160 2.72", "C166": "H173 1.08, C161 1.41, C165 1.42, Y160 2.65"}, "hirshfeld_charges_e": {"N134": -0.28, "H137": 0.09, "C161": -0.1, "C162": -0.04, "C164": -0.1, "C165": -0.1, "C166": -0.11}, "gap_eV": {"r²SCAN+rVV10": 3.78, "HSE06-D3(BJ)": 4.07}, "dipole_e_Å": 0.26}, {"state": "the path's start", "is": "a minimum", "energy_eV": -1.04, "lengths_Å": {"H137–C161": 3.92, "Y160–N134": 2.81, "N134–H137": 1.02, "Y160–C161": 2.73, "Y160–C162": 2.85, "Y160–C164": 2.75, "Y160–C165": 2.65, "Y160–C166": 2.62}}, {"state": "the saddle", "is": "a saddle", "energy_eV": 0.62, "lengths_Å": {"H137–C161": 1.27, "Y160–N134": 2.45, "N134–H137": 1.64, "Y160–C161": 2.81, "Y160–C162": 3.09, "Y160–C164": 3.08, "Y160–C165": 2.89, "Y160–C166": 2.75}, "angles_deg": {"N134–H137–C161": 162, "Y160–C161–H137": 55, "H137–N134–Y160": 66, "C161–Y160–N134": 66, "C162–Y160–N134": 88, "C164–Y160–N134": 111, "C165–Y160–N134": 108, "C166–Y160–N134": 80}, "imaginary_wavenumber_per_cm": 597, "bonded_neighbours_Å": {"N134": "H140 1.03, Si86 1.75, Y160 2.45", "H137": "C161 1.27, Y160 2.34", "Y160": "H137 2.34, N134 2.45, 13 C at 2.59 to 2.89", "C161": "H167 1.10, H137 1.27, C162 1.47, C166 1.47, Y160 2.81", "C162": "C164 1.38, C161 1.47, C163 1.49", "C164": "H171 1.08, C162 1.38, C165 1.44", "C165": "H172 1.08, C166 1.37, C164 1.44, Y160 2.89", "C166": "H173 1.08, C165 1.37, C161 1.47, Y160 2.75"}, "hirshfeld_charges_e": {"N134": -0.37, "H137": 0.04, "C161": -0.09, "C162": 0.01, "C164": -0.07, "C165": -0.06, "C166": -0.07}, "gap_eV": {"r²SCAN+rVV10": 2.44, "HSE06-D3(BJ)": 3.34}, "dipole_e_Å": 0.76}, {"state": "the path's end", "is": "a minimum", "energy_eV": -0.07, "lengths_Å": {"H137–C161": 1.1, "Y160–N134": 2.26, "N134–H137": 3.3, "Y160–C161": 3.53, "Y160–C162": 4.39, "Y160–C164": 4.29, "Y160–C165": 3.35, "Y160–C166": 2.74}, "bonded_neighbours_Å": {"N134": "H140 1.03, Si86 1.72, Y160 2.26", "H137": "C161 1.10", "Y160": "N134 2.26, 11 C at 2.60 to 2.81", "C161": "H137 1.10, H167 1.10, C162 1.49, C166 1.49", "C162": "C164 1.36, C163 1.48, C161 1.49", "C164": "H171 1.08, C162 1.36, C165 1.45", "C165": "H172 1.08, C166 1.36, C164 1.45", "C166": "H173 1.09, C165 1.36, C161 1.49, Y160 2.74"}, "hirshfeld_charges_e": {"N134": -0.43, "H137": 0.05, "C161": -0.06, "C162": 0.04, "C164": -0.06, "C165": -0.02, "C166": -0.07}, "gap_eV": {"r²SCAN+rVV10": 2.06, "HSE06-D3(BJ)": 3.02}, "dipole_e_Å": 0.89}, {"state": "the surface after the step", "is": "a minimum", "lengths_Å": {"Y160–N134": 2.2}, "stiff_vibrations_per_cm": [3302], "bonded_neighbours_Å": {"N134": "H140 1.03, Si86 1.72, Y160 2.20", "Y160": "N134 2.20, 10 C at 2.59 to 2.71"}, "hirshfeld_charges_e": {"N134": -0.44}, "gap_eV": {"r²SCAN+rVV10": 2.54, "HSE06-D3(BJ)": 3.48}, "band_edges_from_the_vacuum_eV": {"r²SCAN+rVV10": {"highest_filled": -4.27, "lowest_empty": -1.73}, "HSE06-D3(BJ)": {"highest_filled": -4.86, "lowest_empty": -1.38}}, "dipole_e_Å": 0.73}, {"state": "the leaving gas", "is": "a molecule of C₆H₈", "lengths_Å": {"H137–C161": 1.1}, "bonded_neighbours_Å": {"H137": "C161 1.10", "C161": "H167 1.10, H137 1.10, C166 1.50, C162 1.50", "C162": "C164 1.35, C163 1.49, C161 1.50", "C164": "H171 1.08, C162 1.35, C165 1.46", "C165": "H172 1.08, C166 1.35, C164 1.46", "C166": "H173 1.08, C165 1.35, C161 1.50"}, "hirshfeld_charges_e": {"H137": 0.06, "C161": -0.07, "C162": 0.01, "C164": -0.07, "C165": -0.06, "C166": -0.06}, "homo_lumo_gap_eV": {"r²SCAN+rVV10": 3.96, "HSE06-D3(BJ)": 4.77}}]}, "structures": {"about": "Positions in Å of the reacting groups and the atoms that hold them, with the vacuum along +z. The slab is periodic in its plane, so two bonded atoms may be printed a cell apart. The minima and saddles are r²SCAN+rVV10's.", "the path's start": "Si86 1.53 9.82 13.06; N134 1.94 8.95 14.55; H137 1.54 8.01 14.44; H140 2.94 8.77 14.56; Y160 2.02 8.97 17.37; C161 -0.06 10.66 16.84; C162 -0.60 9.94 17.93; C163 -1.87 9.16 17.92; C164 0.22 10.20 19.05; C165 1.22 11.13 18.68; C166 1.06 11.41 17.31; H167 -0.47 10.69 15.85; H168 -2.68 9.76 17.49; H169 -1.81 8.23 17.35; H170 -2.17 8.90 18.94; H171 0.06 9.81 20.05; H172 1.97 11.55 19.33; H173 1.69 12.07 16.73; C174 0.47 7.00 18.34; C175 1.74 6.67 18.87; C176 2.09 6.61 20.33; C177 2.56 6.27 17.79; C178 1.82 6.40 16.60; C179 0.52 6.85 16.94; H180 -0.38 7.30 18.93; H181 1.96 5.60 20.73; H182 1.45 7.28 20.91; H183 3.13 6.91 20.51; H184 3.59 5.95 17.85; H185 2.20 6.20 15.61; H186 -0.30 7.04 16.25; C187 4.18 10.67 17.75; C188 4.22 9.80 18.86; C189 4.09 10.17 20.31; C190 4.50 8.51 18.36; C191 4.62 8.57 16.95; C192 4.41 9.93 16.58; H193 3.99 11.74 17.80; H194 4.96 9.83 20.87; H195 3.21 9.73 20.78; H196 4.02 11.25 20.43; H197 4.64 7.63 18.97; H198 4.84 7.75 16.28; H199 4.45 10.34 15.58", "the saddle": "Si86 1.52 9.80 13.13; N134 1.87 9.00 14.65; H137 0.76 9.70 15.62; H140 1.61 8.02 14.49; Y160 2.41 8.86 17.04; C161 0.20 10.49 16.44; C162 -0.43 9.93 17.64; C163 -1.68 9.14 17.67; C164 0.31 10.33 18.74; C165 1.35 11.22 18.31; C166 1.28 11.36 16.95; H167 -0.47 10.93 15.69; H168 -2.49 9.68 17.18; H169 -1.58 8.18 17.16; H170 -1.99 8.94 18.70; H171 0.10 10.05 19.77; H172 2.07 11.69 18.96; H173 1.96 11.92 16.32; C174 0.80 7.07 18.28; C175 2.08 6.75 18.79; C176 2.47 6.77 20.23; C177 2.84 6.25 17.70; C178 2.05 6.29 16.54; C179 0.77 6.79 16.90; H180 -0.02 7.44 18.88; H181 2.19 5.83 20.72; H182 1.97 7.57 20.77; H183 3.54 6.89 20.37; H184 3.87 5.91 17.75; H185 2.38 6.01 15.55; H186 -0.06 6.95 16.23; C187 4.35 10.70 17.68; C188 4.34 9.81 18.79; C189 4.04 10.15 20.22; C190 4.76 8.55 18.31; C191 4.98 8.64 16.92; C192 4.74 9.98 16.54; H193 4.12 11.75 17.72; H194 4.65 9.56 20.90; H195 2.99 9.97 20.49; H196 4.24 11.21 20.42; H197 4.89 7.67 18.91; H198 5.30 7.84 16.26; H199 4.82 10.41 15.55", "the path's end": "Si86 1.55 9.80 13.12; N134 2.00 9.00 14.57; H137 -0.76 9.63 16.27; H140 1.70 8.02 14.42; Y160 2.38 8.94 16.80; C161 -0.72 10.64 16.68; C162 -1.46 10.72 17.98; C163 -2.89 10.34 18.11; C164 -0.61 11.15 18.94; C165 0.70 11.39 18.36; C166 0.67 11.07 17.04; H167 -1.14 11.28 15.90; H168 -3.51 10.89 17.39; H169 -3.03 9.28 17.89; H170 -3.27 10.53 19.11; H171 -0.86 11.31 19.98; H172 1.55 11.79 18.89; H173 1.44 11.29 16.30; C174 0.36 7.67 18.03; C175 1.50 7.33 18.81; C176 1.66 7.61 20.27; C177 2.35 6.56 17.99; C178 1.75 6.42 16.72; C179 0.51 7.09 16.75; H180 -0.48 8.25 18.38; H181 1.33 6.76 20.87; H182 1.07 8.48 20.58; H183 2.71 7.80 20.54; H184 3.31 6.14 18.29; H185 2.19 5.92 15.86; H186 -0.18 7.19 15.92; C187 4.06 10.93 17.59; C188 3.99 10.13 18.77; C189 3.55 10.59 20.13; C190 4.54 8.88 18.45; C191 4.96 8.89 17.09; C192 4.68 10.18 16.57; H193 3.77 11.97 17.53; H194 4.19 10.15 20.90; H195 2.52 10.31 20.38; H196 3.63 11.68 20.21; H197 4.64 8.05 19.13; H198 5.41 8.07 16.55; H199 4.88 10.53 15.58"}, "run_times": ["search for the step's paths with the learned potential PET-MAD and D3(BJ) (199 atoms): 13,418 s on 16 vCPUs (AMD EPYC).", "first guesses at the step's saddles with the learned potential PET-MAD and D3(BJ) (199 atoms): 791 s on 16 vCPUs (Intel Xeon).", "searches for saddles and their ends with a learned potential, and not DFT, 3 runs (199 atoms): 47 to 419 s each on one shared H100.", "relaxations with a learned potential, and not DFT, 2 runs (185 to 199 atoms): 39 to 73 s each on one shared H100.", "checks of the proposed structures with the learned potential PET-MAD and D3(BJ), 2 runs (199 atoms): 79 to 950 s each on 8 vCPUs (AMD EPYC, Intel Xeon).", "search for the lowest product with the learned potential PET-MAD and D3(BJ) (199 atoms): 1,498 s on 16 vCPUs (AMD EPYC).", "single points of a molecule or a capped cluster in HSE06-D3(BJ), ωB97M-V, r²SCAN+rVV10, in a triple-zeta basis, in PySCF, 2 runs (7 to 14 atoms): 25 to 66 s each on 8 vCPUs (AMD EPYC, Intel Xeon).", "single points of a molecule or a capped cluster in HSE06-D3(BJ), ωB97M-V, r²SCAN+rVV10, in a triple-zeta basis, in PySCF, 4 runs (40 to 47 atoms): 365 to 700 s each on 32 vCPUs (AMD EPYC, Intel Xeon).", "single points of a molecule or a capped cluster in HSE06-D3(BJ), ωB97M-V, r²SCAN+rVV10, in a triple-zeta basis, in PySCF (33 atoms): 432 s on 16 vCPUs (AMD EPYC)."]}